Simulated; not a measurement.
{"formula": "C8H14O2N2", "space_group": "P-1", "property": "electric field gradients and quadrupole couplings", "method": {"name": "r²SCAN+rVV10", "program": "dft", "known_error": "In our tests on 74 crystals, 83 quadrupole couplings of various elements lay typically 10% from the measured ones, and within 25% four times in five, though small ones can be far off."}, "notes": ["The gradients are for atoms at rest. Vzz is the tensor's principal value of largest size. A coupling is the size of eQVzz/h, for the isotope's tabulated quadrupole moment Q (Stone, IAEA, INDC(NDS)-0833, 2021). A site's number counts its element's sites in the structure's order.", "Our tests had no ²H, and no ¹⁴N in a molecule. Where water or a CH₃, NH₃ or NH₄ group turns, a measured coupling is an average, and can be far smaller.", "The remaining notes are on the crystal's structure and ground state.", "In a crystal of molecules, the gap in r²SCAN+rVV10 was typically 35 to 45% narrower than by G₀W₀ in our tests."], "structure": {"cell": {"a": 5.427, "b": 5.657, "c": 7.88, "alpha": 93.69, "beta": 107.52, "gamma": 113.83}, "sites": [["C", "2i", 0.0298, 0.161, 0.2556], ["C", "2i", 0.0791, 0.6478, 0.6873], ["C", "2i", 0.1721, 0.6252, 0.3937], ["C", "2i", 0.3028, 0.6286, 0.8521], ["H", "2i", 0.1111, 0.2184, 0.1466], ["H", "2i", 0.1476, 1.0385, 0.7931], ["H", "2i", 0.2015, 0.1592, 0.3706], ["H", "2i", 0.213, 0.5668, 0.9571], ["H", "2i", 0.3797, 0.4912, 0.8112], ["H", "2i", 0.3878, 0.9369, 0.6059], ["H", "2i", 0.4872, 0.8235, 0.9088], ["O", "2i", 0.3232, 0.7288, 0.303], ["N", "2i", 0.2181, 0.7494, 0.5575]], "relaxed_in": "r²SCAN+rVV10", "starting_structure": "a measured one from the Crystallography Open Database"}, "values": {"sites": {"C1": {"Vzz_1e21_V_per_m2": 1.03, "asymmetry": 0.22}, "C2": {"Vzz_1e21_V_per_m2": 2.75, "asymmetry": 0.08}, "C3": {"Vzz_1e21_V_per_m2": 3.57, "asymmetry": 0.45}, "C4": {"Vzz_1e21_V_per_m2": 1.14, "asymmetry": 0.39}, "H1": {"Vzz_1e21_V_per_m2": 2.84, "asymmetry": 0.03, "isotope": "2H", "quadrupole_coupling_size_MHz": 0.196, "highest_NQR_line_MHz": 0.149}, "H2": {"Vzz_1e21_V_per_m2": 2.79, "asymmetry": 0.03, "isotope": "2H", "quadrupole_coupling_size_MHz": 0.193, "highest_NQR_line_MHz": 0.146}, "H3": {"Vzz_1e21_V_per_m2": 2.8, "asymmetry": 0.03, "isotope": "2H", "quadrupole_coupling_size_MHz": 0.194, "highest_NQR_line_MHz": 0.147}, "H4": {"Vzz_1e21_V_per_m2": 2.77, "asymmetry": 0.04, "isotope": "2H", "quadrupole_coupling_size_MHz": 0.191, "highest_NQR_line_MHz": 0.145}, "H5": {"Vzz_1e21_V_per_m2": 2.73, "asymmetry": 0.04, "isotope": "2H", "quadrupole_coupling_size_MHz": 0.188, "highest_NQR_line_MHz": 0.143}, "H6": {"Vzz_1e21_V_per_m2": 2.64, "asymmetry": 0.22, "isotope": "2H", "quadrupole_coupling_size_MHz": 0.182, "highest_NQR_line_MHz": 0.147}, "H7": {"Vzz_1e21_V_per_m2": 2.78, "asymmetry": 0.04, "isotope": "2H", "quadrupole_coupling_size_MHz": 0.192, "highest_NQR_line_MHz": 0.146}, "O": {"Vzz_1e21_V_per_m2": -13.1, "asymmetry": 0.57, "isotope": "17O", "quadrupole_coupling_size_MHz": 8.13, "highest_NQR_line_MHz": 2.31}, "N": {"Vzz_1e21_V_per_m2": -6.79, "asymmetry": 0.4, "Vzz_axis": "at 87° to the line to its nearest atom, an H", "isotope": "14N", "quadrupole_coupling_size_MHz": 3.36, "highest_NQR_line_MHz": 2.85}}}, "ground_state": {"method": "r²SCAN+rVV10", "program": "dft", "energy_above_hull_meV_per_atom": 93, "magnetic_order": "none"}, "notes_on_the_results": {"notes": ["By Löwdin's projections, N's p orbital along the axis of Vzz holds 1.58 electrons, and the two across it 1.25 each on average. These counts move charge from anions to cations, so they compare only between sites with like neighbours, and to about 0.03 electron. In our tests such counts followed large changes of a gradient, but not always those of about 10%.", "The remaining notes are on the crystal's structure and ground state.", "Its volume ends 8% smaller than in the measured structure from which it began. The calculation leaves out thermal and zero-point expansion."]}, "run_times": {"this_property": ["r²SCAN+rVV10 single point with electric field gradients (26 atoms, 192 k-points): 11 s on 16 vCPUs (Intel Xeon).", "r²SCAN+rVV10 single point (26 atoms, 192 k-points): 14 s on 16 vCPUs (Intel Xeon).", "Together these used 6.7 vCPU-minutes."]}}